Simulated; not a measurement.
{"property": "migration barrier of a dopant or an impurity", "host": "Y3Al5O12", "host_structure": "garnet", "guest": "Sb", "defect": "interstitial Sb", "charge": -1, "unpaired_electrons": 0, "choice_of_charge": "A rough first look in r²SCAN tried the charges +5, +3, +1 and −1. This one was taken as the lowest of those over part of the gap. It needn't be the stable one at a given Fermi level.", "definition": "The highest point of the lowest path that was found on which the guest can travel without end in at least one direction, counted from the defect's lowest form (a form is a relaxed local minimum), at a fixed charge and spin. As for diffusion in equilibrium, the path needn't pass through that form, though a guest that starts there has to get out of it first. The guest may take a host atom's site while that atom stays beside it (within 3.3 Å for the lowest form, unless the path has a lower one, and about 4.7 Å on the way, or 0.3 Å more in the larger cell). It leaves out the energy to form the defect, and any trapping at others.", "method": "Plane-wave PAW DFT in our DFT code, on the host's r²SCAN lattice, with the supercell fixed and all atoms free. Forms were relaxed from many starts and joined by climbing-image elastic bands, in r²SCAN at 420 eV, in 80 sites with one mean-value k-point. The search then went on from its low forms and hops in 320 sites with the Γ point. In all it took 180 relaxations and 141 bands in r²SCAN. r²SCAN's barrier is from single points on the deciding structures, at 520 eV with one mean-value k-point. HSE06's adds to each of those the change from r²SCAN to HSE06 in the 80-site cell, where both relaxed the forms and the bands. HSE06 had no search of its own. The barrier has no spin polarisation. Single points at 420 eV, with the searches' k-points, then tested the lowest form and the highest saddle against r²SCAN's triplet and, if that lay under 2.5 eV above, against a start with opposite spins. Warnings about magnetism can come from those. A charged cell has a uniform background, and no correction, which would nearly cancel in a barrier. There is no zero-point, thermal, spin–orbit or added dispersion term.", "known_errors": "Against measured barriers of interstitials, r²SCAN missed 13 in covalent semiconductors, mostly silicon, by 0.11 eV on average (at worst 0.75 too low); 5 of H, Li and He in TiO₂, SnO₂ and In₂O₃ by 0.42 eV on average (at worst 1.15 too low); and 10 loosely measured ones, most in nitrides, by 0.43 eV on average (at worst 1.15 too low). HSE06 did about as well. None was of a halogen or in HfO₂, ZrO₂ or Al₂O₃, and a measured barrier can include trapping or be along a harder direction. The search can miss a lower form or path. A second one, with other random starts and twice the effort, moved 3 of 97 barriers by over 0.1 eV. VASP, on the same structures, came within 0.02 eV of 18 r²SCAN barriers of closed-shell defects in hosts with a gap, on average, and 0.11 at worst.", "doubts": ["Some of these results are doubtful; see the notes after them."], "migration_barrier_eV": {"r2SCAN": 0.72, "HSE06": 0.75}, "r2SCAN_barrier_is_for_travel": "in all three dimensions", "directions": {"about": "These are r²SCAN's as relaxed, and those by extent count from form A. Directions and planes are in the conventional cell, and stand for their equivalents, which together may span more dimensions than one path does. All but the lowest had a lighter search, and so are upper bounds.", "r2SCAN_barriers_by_extent_of_travel_eV": {"in all three dimensions": 0.72}}, "path": {"about": "Structures and energies here are r²SCAN's as relaxed, before the final single points, and energies count from form A. A letter stands for all of a form's copies by symmetry, and a hop may be taken either way. Up to five of the lowest forms are listed, with those on the path. Other atoms than those named may lie well off their sites.", "forms": {"A": {"r2SCAN_energy_eV": 0.0, "is": "Sb between the sites. Nearest to the guest are 2 O at 2.14 to 2.25 Å and 2 Al at 2.39 to 2.45 Å."}, "B": {"r2SCAN_energy_eV": 0.09, "is": "Sb between the sites, with a displaced Al atom 2.4 Å from it. Nearest to the guest are 2 O at 2.11 to 2.25 Å, 2 Al at 2.42 to 2.61 Å and 1 O at 2.63 Å."}, "C": {"r2SCAN_energy_eV": 0.23, "is": "Sb 0.9 Å from a site of O, with a displaced O atom 2.1 Å from it. Nearest to the guest are 1 O at 2.09 Å and 1 O at 2.41 Å."}, "D": {"r2SCAN_energy_eV": 0.49, "is": "Sb 1.0 Å from a site of Al, with a displaced Al atom 2.5 Å from it. Nearest to the guest are 2 O at 2.12 to 2.19 Å and 1 Al at 2.50 Å."}, "E": {"r2SCAN_energy_eV": 0.52, "is": "Sb 0.9 Å from a site of O, with a displaced O atom 2.1 Å from it. Nearest to the guest are 1 O at 2.08 Å and 1 O at 2.43 Å."}}, "hops": [{"hop": 1, "between": ["A", "A"], "largest_moves": "Sb by 1.5 Å", "r2SCAN_energies_along_it_eV": [0.0, 0.24, 0.6, 0.56, 0.57, 0.27, 0.0]}, {"hop": 2, "between": ["C", "A"], "largest_moves": "Sb by 1.5 Å and O by 1.1 Å", "r2SCAN_energies_along_it_eV": [0.23, 0.63, 0.47, 0.36, 0.2, 0.0]}, {"hop": 3, "between": ["C", "C"], "largest_moves": "O by 1.7 Å, O by 1.7 Å, Sb by 1.4 Å, Al by 1.2 Å and Al by 1.2 Å", "r2SCAN_energies_along_it_eV": [0.23, 0.34, 0.47, 0.56, 0.61, 0.66, 0.72, 0.67, 0.59, 0.32, 0.23], "is_the_highest": true}], "a_sequence_of_hops_that_repeats": [1, 1, 2, 3, 2], "at_the_highest_saddle": "Nearest to the guest are 2 O at 2.15 to 2.25 Å and 3 Al at 2.53 to 2.68 Å."}, "r2SCAN_as_relaxed_by_sites_in_the_supercell_eV": {"80": 0.79, "320": 0.72}, "structures": {"about": "The cells are the host's r²SCAN ones. The atoms are those within 4.5 Å of the guest, in Å from it, as r²SCAN relaxed them. The saddle needn't lie beside the lowest form.", "space_group": "Ia-3d (230)", "conventional_cell_ang": [[12.009, 0.0, 0.0], [0.0, 12.009, 0.0], [0.0, 0.0, 12.009]], "supercell_ang": [[12.009, 12.009, 0.0], [12.009, -12.009, 0.0], [-12.009, 0.0, -12.009]], "lowest_form": ["Sb 0.00 0.00 0.00", "O -1.92 -0.02 0.95", "O 1.58 0.48 -1.53", "Al 0.58 1.62 1.67", "Al 0.38 -0.64 -2.33", "O -0.88 -1.82 -1.90", "O 0.69 -1.35 2.35", "Al -2.75 0.90 -0.35", "Y -1.19 -2.26 1.50", "Al 1.76 -2.13 1.20", "Y 0.32 2.36 -1.88", "O 0.04 3.00 0.71", "O 2.92 -1.50 -0.03", "O -0.40 0.62 -3.26", "O 2.31 1.79 1.62", "O -2.16 2.18 -1.44", "O -0.30 1.39 3.14", "O 0.66 -3.36 0.53", "Y 3.41 1.01 -0.39", "O 1.61 -1.87 -2.64", "O -3.31 -0.29 -1.53", "Al -2.68 -2.09 -1.94", "O -2.95 -2.65 -0.04", "Y -2.81 0.88 2.72", "Y 0.32 -3.59 -1.83", "O -3.93 1.60 0.80", "Al 3.33 -2.08 -1.85", "Y 0.26 -0.60 4.30", "O -3.16 -1.58 2.53", "O 2.91 2.31 -2.28", "Y -2.70 0.94 -3.37", "Al -1.20 4.11 1.25", "Al 3.44 0.96 2.71"], "highest_saddle": ["Sb 0.00 0.00 0.00", "O 0.12 1.74 -1.26", "O 0.97 -1.43 1.43", "Al 2.13 0.04 1.37", "Al -0.83 -1.78 1.69", "Al -1.21 2.38 -0.16", "O -2.22 1.49 0.92", "Y 0.61 -1.89 -2.02", "O -1.22 -2.50 -0.73", "O 2.84 1.25 0.14", "Al 2.13 1.65 -1.65", "O -0.12 3.00 1.07", "Al -2.32 -1.49 -1.67", "Y -0.84 1.53 2.72", "O 1.60 1.20 2.62", "O 2.38 -0.25 -2.29", "O -1.24 -0.86 -2.96", "O -0.62 -0.87 3.27", "O -3.47 -0.24 -1.08", "Y -0.95 1.55 -3.17", "O -2.28 2.42 -1.54", "O -2.65 -1.80 1.92", "O 2.49 -2.72 -1.06", "O -0.36 -3.48 1.76", "Y 2.15 3.07 1.36", "Y 2.27 -3.07 1.33", "O 3.41 -1.08 1.93", "O 1.86 3.45 -1.05", "Y -3.93 0.10 1.37", "Al 3.56 -1.43 -1.65", "O 1.51 1.92 -3.45"]}, "notes_on_the_results": {"doubts": ["In r²SCAN a form with the displaced host atom further from the guest, or the host further rearranged, lies up to 0.4 eV below the lowest compact form. It isn't the zero here, so the barrier may be too low by that much, or the defect may break up before it travels.", "The lowest form's or the saddle's largest moves, in the smaller cell and then in HSE06, add up to over 0.8 Å, so HSE06's value is less sure."]}, "warnings_in_any_run_including_those_set_aside": {"cutoff_below_recommended": "The cutoff of 420 eV is below the recommended 500 eV.", "changed_orbitals": "An atom's p, d or f electrons moved to other orbitals or atoms between two SCF runs.", "neb_end_point": "The last end point is at least 0.026 eV higher than another geometry on the same side of the energy maximum, so the barrier from this end point is underestimated.", "barrier_in_doubt": "The path is highest at an end point, so it has no barrier, to the accuracy of force_tolerance.", "lost_moment": "An atom or the cell lost its initial magnetic moment."}, "run_times": ["a first look at one charge, with several r²SCAN relaxations side by side, in our DFT code (81 atoms): 159 s on 16 vCPUs (AMD EPYC).", "a stretch of the search, which is many r²SCAN relaxations and elastic bands, in our DFT code, 4 runs (81 to 321 atoms): 1,616 to 6,240 s each on 16 vCPUs (AMD EPYC).", "r²SCAN single point, in our DFT code, 2 runs (81 atoms): 18 to 19 s each on 16 vCPUs (AMD EPYC).", "r²SCAN single point, at the higher cutoff and on the finer mesh, in our DFT code, 7 runs (321 atoms): 77 to 99 s each on 16 vCPUs (AMD EPYC).", "relaxations in r²SCAN and then in HSE06, in our DFT code, 2 runs (81 atoms): 78 to 104 s each on 16 vCPUs (AMD EPYC).", "elastic bands in r²SCAN and then in HSE06, with their ends' relaxations, in our DFT code, 5 runs (81 atoms): 261 to 442 s each on 16 vCPUs (AMD EPYC).", "HSE06 single point, in our DFT code (81 atoms): 37 s on 16 vCPUs (AMD EPYC).", "r²SCAN single points that test a closed shell against spin-polarised states, in our DFT code (321 atoms): 369 s on 16 vCPUs (AMD EPYC).", "r²SCAN and HSE06 single points that test a closed shell against spin-polarised states, in our DFT code, 2 runs (81 atoms): 200 to 263 s each on 16 vCPUs (AMD EPYC)."]}